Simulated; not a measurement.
{"formula": "CHLiO2", "space_group": "C2/c", "property": "Bader charges", "method": {"name": "r²SCAN+rVV10, with Bader's analysis of the density", "program": "our DFT code", "known_error": "In our tests on over 100 crystals, our DFT code's and VASP's mean charges of an element differed by 0.01 e in the median, and by about 0.3 e at most, in perchlorates, where our DFT code's match a calculation with all the electrons."}, "notes": ["A Bader charge is not an oxidation state: in a salt it's usually smaller, and in an alloy it also counts how the atoms share the space.", "Our own script averages the atoms' charges, and gives any maximum of the density on a bond between two like atoms of a non-metal or metalloid to those atoms.", "The remaining notes are on the crystal's structure and ground state.", "The gap in r²SCAN+rVV10 is typically 20 to 30% too narrow, by our tests."], "values": {"mean_charges_e": {"Li": 0.9, "H": 0.05, "C": 1.74, "O": -1.35}, "mean_basin_volumes_Å3": {"Li": 3.1, "H": 7.9, "C": 6.3, "O": 18.5}}, "structure": {"cell": {"a": 11.909, "b": 11.904, "c": 13.282, "beta": 99.79}, "sites": [["Li", "8f", 0.0024, 0.1699, 0.0049], ["Li", "8f", 0.0055, 0.4047, 0.9112], ["Li", "8f", 0.0826, 0.024, 0.158], ["Li", "8f", 0.1669, 0.4434, 0.7501], ["H", "8f", 0.0734, 0.2965, 0.1871], ["H", "8f", 0.1657, 0.1795, 0.7665], ["H", "8f", 0.2311, 0.1166, 0.4248], ["H", "8f", 0.2322, 0.3597, 0.0324], ["C", "8f", 0.0516, 0.3616, 0.1274], ["C", "8f", 0.1111, 0.2086, 0.6954], ["C", "8f", 0.1588, 0.0884, 0.3666], ["C", "8f", 0.2514, 0.1076, 0.0417], ["O", "8f", 0.0097, 0.3284, 0.0393], ["O", "8f", 0.0607, 0.0971, 0.3878], ["O", "8f", 0.0685, 0.1343, 0.6331], ["O", "8f", 0.0713, 0.462, 0.1528], ["O", "8f", 0.0962, 0.312, 0.6836], ["O", "8f", 0.1499, 0.1045, 0.0551], ["O", "8f", 0.1635, 0.4233, 0.8949], ["O", "8f", 0.1821, 0.0506, 0.2843]], "relaxed_in": "r²SCAN+rVV10", "starting_structure": "a measured one from the Crystallography Open Database"}, "ground_state": {"method": "r²SCAN+rVV10", "program": "our DFT code", "energy_above_hull_meV_per_atom": 127, "magnetic_order": "none"}, "notes_on_the_results": {"notes": ["The basins leave out 6% of the cell, where the density is under 0.001 electrons per bohr³."]}, "run_times": {"this_property": ["Our DFT code, r²SCAN+rVV10 single point with Bader charges (80 atoms, 48 k-points): 51 s on 16 vCPUs (AMD EPYC)."]}}